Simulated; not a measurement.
{"step": "Cu(Me-amd)* → Cu(CH3NC(CH3)NCH2)* + H*", "abbreviations": {"Me-amd": "N,N'-dimethylacetamidinate, C4H9N2"}, "face": "θ-CuAl₂(001)", "about": "Part of a network of reactions for the thermal atomic layer deposition of CuAl2 on itself. The slab was cut from the crystal at rev-vdW-DF2's lattice (a = 6.044, c = 4.870 Å), and is 7.1 Å thick, with its lowest 55% of atoms held and Al outermost. In rev-vdW-DF2 it had the lowest surface energy of 29 endings of 9 low-index faces that aren't polar, each in its smallest cell, at chemical potentials midway between those of the film's equilibria with its two neighbouring solids. In rev-vdW-DF2's tests of this slab with Cl, CO and an adatom, a finer k-mesh than the energies' moved an energy of adsorption by up to 0.07 eV (5.8%), a wider cell (where the site was the same) by 0.02 eV (1.8%), and more held layers by 0.10 eV (8.0%), where the percentages are of those energies' mean size. The film is taken to be this form of the crystal, though it may grow in another, or be amorphous.", "method": "Plane-wave PAW DFT in our DFT code. rev-vdW-DF2 made the structures and vibrations, from starts that learned potentials proposed, and r²SCAN+rVV10, optB88-vdW and RPBE are single points on those structures. optB88-vdW is close kin to rev-vdW-DF2, so their agreement shows little, and RPBE has no dispersion, so it binds large fragments too weakly. A star marks what is adsorbed. Each fragment is alone in its cell on a clean face, where a film that grows is crowded and rough. Energies are electronic, with no zero-point energy unless they say so. The slab is Al64Cu24, with its lowest 48 atoms held, in a cell of 1.46 nm² by 25 Å, with a dipole correction. Its k-mesh is 3×3 for structures and 3×3 for energies, which are extrapolated from a Gaussian smearing of 0.2 eV. Each energy had a search for lower electronic states. rev-vdW-DF2's also tested for a magnet, and the other methods have spin only where it found one. Wavenumbers are with the slab held still, so by the reduced mass the stretch of a bond to one of its atoms is too low, by up to about half where that atom is much the lighter. Reactants and products are each at their lowest found, and apart, from runs that aren't among those timed here. For a metal complex that any cycle doses, a whole silane, H2, O2, O3 and N2O, that is only among the forms in which it lands from the gas. Free molecules and solids were relaxed in rev-vdW-DF2 too, in cells and meshes of their own, and each method has one cutoff for them and the slab. Atoms count as bonded within 1.22 times the sum of their covalent radii plus 0.1 Å, and hollows of different stacking aren't told apart.", "search": "The learned potential PET-MAD began 18 scans and 40 guesses with the bonds half made, and refined the lowest, which it also tried at 24 other places. Another learned potential climbed from 32 copies of the lowest tops. DFT tried 2 of the lowest paths, and a lower one may exist. Moves between sites and conformers are taken to be faster than the step. One calculator jumped between all these structures, which is the likely cause of any warning on its trajectory's energy.", "known_errors": ["Against 15 barriers of small molecules on Ru, Rh, Ir and NiAl, derived from measurements (three are those of functionals that match molecular beams, one of them RPBE), the mean absolute error was 0.41 eV (46% of the mean size) in rev-vdW-DF2, 0.50 (55%) in r²SCAN+rVV10, 0.35 (39%) in optB88-vdW and 0.16 (18%) in RPBE. On average rev-vdW-DF2 put the 7 from the gas 0.56 eV (77%) too low, the 5 splittings on the surface 0.29 eV (31%) too low and the 3 recombinations 0.28 eV (22%) too high. In rev-vdW-DF2, 29 differences between them of over 0.2 eV (0.87 on average) were 58% off, and 86% had the right sign. So rev-vdW-DF2 missed our pass mark (0.2 eV and 25%, with differences under 50% off and 85% right in sign). RPBE met it. Trends between faces are barely tested. No measured case had a halogen, a precursor or a large ligand, or was on Mo or a silicide.", "In all 26 whole reactions that were checked against tabulated enthalpies (of metal halides, carbonyls and RuO₄), all four methods put the way from the gaseous precursor to the film too far uphill, by a mean 1.6 to 1.9 eV a molecule (47% to 57% of the mean size). Their spread doesn't show this error, and how it's shared among the steps is unknown.", "A random 162 steps were searched again on PET-MAD alone, about three times as hard and from another seed. In rev-vdW-DF2 its top was over 0.1 eV lower (about 14% of a typical barrier) in 24, and that much higher in 11. Only 10 of the lower ones were converged saddles that lead to the products, and those were at most 0.5 eV lower.", "As a test of the program alone, VASP made r²SCAN+rVV10 single points on the same structures for 1099 steps of smaller fragments without spin. Its barriers differed from our DFT code's by a mean 0.004 eV (0.6% of their mean size), and by at most 0.03."], "outcome": "The top is a saddle that was converged on DFT's forces, with a negative curvature along its mode. DFT relaxations from its two sides gave the structures before and after it. Those could stop at 0.05 eV/Å, so either may be a shelf and no true minimum.", "top_above_the_reactants_eV": {"rev-vdW-DF2": 0.68, "r²SCAN+rVV10": 0.56, "optB88-vdW": 0.64, "RPBE": 1.3, "range": "0.74 eV, 93% of their mean size (0.12 eV without RPBE)"}, "top_above_the_free_molecule_eV": {"rev-vdW-DF2": -3.74, "r²SCAN+rVV10": -4.27, "optB88-vdW": -3.85, "RPBE": -2.11, "range": "2.16 eV, 62% of their mean size (0.53 eV without RPBE)", "signs": "agree"}, "reaction_energy_eV": {"rev-vdW-DF2": 0.19, "r²SCAN+rVV10": 0.27, "optB88-vdW": 0.12, "RPBE": 0.26, "range": "0.15 eV, 71% of their mean size (0.15 eV without RPBE)", "signs": "agree"}, "rates": {"about": "By transition-state theory, at kT/h over the highest in free energy of the top and the two sides, with no tunnelling, diffusion or count of equivalent paths. Where two fragments meet, a constant is per site, and is to be multiplied by both coverages. The adsorbate's atoms vibrate harmonically on a rigid slab, with imaginary modes and those under 50 cm⁻¹ raised to that, which understates the entropy of what is loosely bound.", "°C": [200, 300, 400], "forward": {"rev-vdW-DF2_zero_point_change_to_the_top_eV": -0.19, "rev-vdW-DF2_prefactor_over_the_top_at_300_°C_per_s": "5.9e+10", "log10_rate_constant_per_s": {"rev-vdW-DF2": [5.5, 6.4, 7.1], "r²SCAN+rVV10": [6.8, 7.5, 8.0], "optB88-vdW": [6.0, 6.9, 7.5], "RPBE": [-1.1, 1.0, 2.5], "range": [7.9, 6.5, 5.5], "range_without_RPBE": [1.3, 1.1, 0.9]}}, "backward": {"rev-vdW-DF2_zero_point_change_to_the_top_eV": -0.02, "rev-vdW-DF2_prefactor_over_the_top_at_300_°C_per_s": "1.6e+11", "log10_rate_constant_per_s": {"rev-vdW-DF2": [6.1, 7.0, 7.6], "r²SCAN+rVV10": [8.3, 8.8, 9.1], "optB88-vdW": [5.9, 6.8, 7.5], "RPBE": [0.3, 2.2, 3.5], "range": [8.0, 6.6, 5.6], "range_without_RPBE": [2.4, 2.0, 1.6]}}, "from_the_gas": {"about": "Of an ideal gas that is trapped at every collision, and then either leaves or takes this step, on 15 sites a nm².", "collisions_per_site_and_s_at_10_Pa": [6600.0, 6000.0, 5600.0], "log10_chance_per_collision": {"rev-vdW-DF2": [0.0, 0.0, 0.0], "r²SCAN+rVV10": [0.0, 0.0, 0.0], "optB88-vdW": [0.0, 0.0, 0.0], "RPBE": [0.0, 0.0, 0.0], "range": [0.0, 0.0, 0.0], "range_without_RPBE": [0.0, 0.0, 0.0]}}}, "in_rev-vdW-DF2": {"apart": {"Cu(Me-amd)*": "Cu to 4 Al and 1 Cu; N to 1 Al", "Cu(CH3NC(CH3)NCH2)*": "Cu to 4 Al and 1 Cu; C to 1 Al; N to 1 Al", "H*": "H to 1 Al"}, "along_the_path": {"before": {"eV_against_the_top_on_the_structures_mesh": -0.62, "parting_C13–H15_Å": 1.12, "bonded": "Cu to 5 Al and 2 Cu; N to 1 Al (×2); C to 1 Al"}, "top": {"eV_against_the_top_on_the_structures_mesh": 0.0, "parting_C13–H15_Å": 1.77, "bonded": "Cu to 5 Al and 2 Cu; N to 1 Al (×2); C to 1 Al; H to 1 Al"}, "after": {"eV_against_the_top_on_the_structures_mesh": -0.15, "parting_C13–H15_Å": 2.84, "bonded": "Cu to 4 Al and 2 Cu; N to 1 Al (×2); C to 1 Al; H to 1 Al"}}, "at_the_top": {"bonds_to_the_slab_Å": {"Cu1–Al(s)": [2.4, 2.42, 2.46, 2.46, 2.99], "Cu1–Cu(s)": [2.5, 2.64], "N6–Al(s)": [1.9], "C7–Al(s)": [2.12], "N12–Al(s)": [1.97], "H15–Al(s)": [1.73]}, "own_bonds_Å": {"Cu1–N6": 2.11, "C2–N6": 1.48, "N6–C7": 1.48, "C7–C8": 1.53, "C7–N12": 1.47, "N12–C13": 1.32}, "bader_charge_e": -3.0, "bader_charges_e": {"Cu1": -0.82, "C2": 0.29, "N6": -1.3, "C7": 0.08, "C8": 0.01, "N12": -1.36, "C13": 0.54}, "work_function_eV": {"clean": 4.06, "with_it": 3.6}, "d_band_centre_of_the_bonded_atoms_when_clean_eV": -3.8, "largest_move_of_a_slab_atom_Å": 1.03, "wavenumbers_cm-1": "533i 96 131 151 158 179 194 210 227 260 274 295 308 326 375 453 512 559 615 661 745 791 856 921 991 1025 1061 1087 1096 1151 1196 1267 1344 1386 1401 1423 1432 1442 1453 1503 2903 2911 2967 2978 2991 3001 3021 3116", "structure_Å": "Cu1 0.00 0.00 -0.09; C2 0.54 -0.58 2.75; H3 -0.02 0.30 3.11; H4 0.68 -1.28 3.59; H5 1.53 -0.23 2.42; N6 -0.16 -1.23 1.62; C7 -1.53 -1.67 1.93; C8 -1.58 -2.63 3.12; H9 -1.36 -2.14 4.08; H10 -2.55 -3.13 3.20; H11 -0.83 -3.42 2.95; N12 -2.37 -0.47 2.11; C13 -3.48 -0.54 2.83; H14 -4.12 0.34 2.87; H15 -4.66 -1.48 1.91; H16 -3.58 -1.27 3.63; Al(s) -1.45 -1.58 -2.18; Al(s) 0.43 0.32 -2.43; Cu(s) -0.59 2.31 -0.85; Cu(s) 2.42 -0.66 -0.89; Al(s) 0.85 -2.26 0.38; Al(s) 1.78 1.70 -0.03; Al(s) -2.22 0.72 0.55; Al(s) -2.39 -2.59 0.22; Al(s) -5.37 -1.69 0.35"}}, "notes_on_the_results": {"doubts": ["The top moves an atom of the slab by 1.03 Å, so it doesn't simply lie on the face as that was cut."]}, "run_times": ["a search for a fragment's poses with the learned potential PET-MAD (104 atoms): 930 s on 16 vCPUs (AMD EPYC).", "a search for a step's saddles with the learned potential PET-MAD (104 atoms): 2,199 s on 16 vCPUs (AMD EPYC).", "rev-vdW-DF2 search for a saddle and its ends in our DFT code, with the learned potential PET-MAD choosing the steps, 2 runs (104 atoms): 521 to 554 s each on 32 vCPUs (AMD EPYC).", "rev-vdW-DF2 relaxation of a slab in our DFT code (88 atoms): 45 s on 16 vCPUs (AMD EPYC).", "rev-vdW-DF2 single point on a slab in our DFT code, with a search for lower electronic states, 3 runs (88 to 104 atoms): 29 to 302 s each on 16 vCPUs (AMD EPYC).", "r²SCAN+rVV10 single point on a slab in our DFT code, with a search for lower electronic states, 2 runs (88 to 104 atoms): 112 to 202 s each on 16 vCPUs (AMD EPYC).", "optB88-vdW single point on a slab in our DFT code, with a search for lower electronic states, 2 runs (88 to 104 atoms): 32 to 56 s each on 16 vCPUs (AMD EPYC).", "RPBE single point on a slab in our DFT code, with a search for lower electronic states, 2 runs (88 to 104 atoms): 34 to 58 s each on 16 vCPUs (AMD EPYC).", "searches for saddles and their ends with a learned potential, and not DFT (104 atoms): 25 s on one shared H100.", "rev-vdW-DF2 force constants of an adsorbate by finite differences in our DFT code, 3 runs (104 atoms): 712 to 1,059 s each on 16 vCPUs (AMD EPYC)."]}